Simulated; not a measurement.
{"formula": "Ba2Eu3Cu2Mn2O12", "space_group": "I4/mmm", "property": "a calculation that gave no result", "of": {"calculation": "a hybrid functional", "settings": {"hybrid": "HSE06"}}, "method": {"name": "a hybrid functional, for the crystal as relaxed in r²SCAN+U (U = 1.7 eV on Mn)", "program": "dft"}, "notes": ["Those differ slightly, which adds to the error of any difference between the runs, and can by itself fail a check.", "The remaining notes are on the crystal's structure and ground state.", "r²SCAN puts Eu's filled 4f levels too high, which narrows the gap of a compound of divalent Eu or closes it, and its volume can be 5% too small. It also binds trivalent Eu too weakly, by about 0.6 eV for each Eu atom beyond its usual error, in our test against measurement. r²SCAN binds monovalent Cu in oxides too weakly against divalent Cu and the metal, by about 0.1 eV for each Cu atom in our test against measurement. So it makes Cu₂O unstable against CuO and Cu, though the real one is stable.", "r²SCAN+U can choose the wrong magnetic order, or give one to a crystal that really has none."], "caution": "The crystal's structure or ground state is in some doubt; see the notes after the results.", "structure": {"cell": {"a": 3.857, "c": 35.624}, "sites": [["Ba", "4e", 0, 0, 0.1041], ["Eu", "2a", 0, 0, 0], ["Eu", "4e", 0, 0, 0.2123], ["Cu", "4e", 0, 0, 0.453], ["Mn", "4e", 0, 0, 0.3347], ["O", "4e", 0, 0, 0.2773], ["O", "4e", 0, 0, 0.386], ["O", "8g", 0, 0.5, 0.0419], ["O", "8g", 0, 0.5, 0.1698]], "relaxed_in": "r²SCAN+U (U = 1.7 eV on Mn)", "starting_structure": "a measured one from the Crystallography Open Database"}, "ground_state": {"method": "r²SCAN+U", "program": "dft", "energy_above_hull_meV_per_atom": 3, "magnetic_order": "ferrimagnetic", "kind_of_order_is_decided_in_this_method": false}, "notes_on_the_results": {"notes": ["The run of HSE06 didn't finish.", "The remaining notes are on the crystal's structure and ground state.", "Its Eu has a moment of about 6 μB, which marks it as trivalent, or nearly so. The real trivalent ion has no moment in its ground state, since its orbital moment, which is left out here, cancels its spin. r²SCAN+U also puts its one empty majority-spin 4f level at or just above the Fermi level, which closes any real gap or makes it far too narrow.", "The magnetic order is undecided, since the lowest states are too close to rank with confidence.", "The crystal comes out as a metal with its U, which suits insulators: a U favours moments, and an order of charges or orbitals that would open a gap can be missed."]}, "run_times": {"this_calculation": ["HSE06 single point with band energies, unfinished, 2 runs (21 atoms, 49 k-points, bands at 8 k-points, spin-polarised): 5.0 h each on 16 vCPUs (AMD EPYC).", "PBEsol+U single point (21 atoms, 25 k-points, spin-polarised): 50 s on 4 vCPUs (AMD EPYC).", "PBEsol+U search for the lowest filling of the orbitals (21 atoms, 25 k-points, spin-polarised, light settings): 4.0 min on 4 vCPUs (AMD EPYC).", "PBEsol+U single point (21 atoms, 25 k-points, spin-polarised): 18 s on 4 vCPUs (AMD EPYC).", "Together these used 160 vCPU-hours."]}}